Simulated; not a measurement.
{"formula": "V2FePt3", "space_group": "Cmmm", "property": "magnetocrystalline anisotropy and orbital moments", "method": {"name": "r²SCAN with spin–orbit coupling, in the projected form, by second variation, summed by tetrahedra", "program": "dft", "known_error": "On 20 ferromagnetic metals in our tests, given their measured structures and orders, it had the measured easy direction for 16 and the anisotropy constant within a factor of two for 10, but another order can reverse its sign. r²SCAN has no unique form for spins that can tilt. On 60 random magnets with small cells, in the DFT code but with smearing, older PAW data and coarser k-meshes, the spin–orbit part in its multicollinear form, which we trust less, differed from the projected form's by a median of 21%, and had the other sign for 6. In the projected form, second variation came within 10% of self-consistent runs for 56 of the 58 of those that had both."}, "notes": ["In the calculated order, spins are opposed in all of the Fe–V pairs at 2.71 Å and in all of the V–V pairs at 2.75 Å. The real crystal's pattern can be another.", "With so heavy an element, second variation can be a third off a self-consistent result.", "The anisotropy is for 0 K, and includes the dipolar energy. We haven't tested the orbital moments against measurements.", "An element's sites are numbered as they come in the structure.", "The remaining notes are on the crystal's structure and ground state.", "r²SCAN puts the magnetic metals Cr, Fe and Co too low in energy beside many of their compounds, so one that has been made can seem unstable, most of all where that element is among its competing phases.", "r²SCAN can give a metal moments that are too large, or that the real one lacks, and can choose the wrong order.", "r²SCAN's large moments on V made several metals' volumes over 5% too large in our tests."], "values": {"anisotropy_constant_MJ_per_m3": 0.92, "anisotropy_energy_meV_per_magnetic_atom": 0.16, "easy_axis": "b", "hard_axis": "c", "direction_is_clear_of_the_k_point_error": true, "orbital_moments_μB": {"spins along b": {"V": 0.019, "Fe": 0.066, "Pt1": 0.023, "Pt2": 0.019}, "spins along a": {"V": 0.027, "Fe": 0.058, "Pt1": 0.032, "Pt2": 0.009}}}, "structure": {"cell": {"a": 3.859, "b": 11.538, "c": 3.834}, "sites": [["V", "4i", 0, 0.3348, 0], ["Fe", "2a", 0, 0, 0], ["Pt", "2c", 0.5, 0, 0.5], ["Pt", "4j", 0, 0.1657, 0.5]], "relaxed_in": "r²SCAN", "starting_structure": "a calculated one from the Alexandria database"}, "ground_state": {"method": "r²SCAN", "program": "dft", "energy_above_hull_meV_per_atom": 29, "magnetic_order": "antiferromagnetic"}, "notes_on_the_results": {"notes": ["Spin–orbit coupling is added to the collinear state by second variation. In r²SCAN the spin moments within atomic spheres are V ±1.76, Fe ±3.15, Pt1 ±0.08, Pt2 ±0.04 μB. The magnetic atoms are taken to be those of V and Fe.", "The easiest direction is b. Spins along a cost 0.163 meV per magnetic atom more, and along c, the hardest, 0.998. The barrier between the first two is K = 0.92 MJ/m³, to within about 0.07 from the k-points and how they are summed.", "In meV per magnetic atom, the energy along a less that along b is made of +0.139 from spin–orbit coupling in second variation with smearing, +0.026 from removing the smearing and −0.002 from the dipolar fields between the atoms (without a sample's shape). Half the change in each element's spin–orbit energy is V −0.009, Fe +0.041, Pt −0.017. That splits what two elements cause together equally between them, and would add up to the first part if second order were exact. Here the shares add up to +0.016, which is far from it, so they are at best a rough guide to which element causes the anisotropy.", "Orbital moments are means over a site's atoms, projected on orthogonalised (Löwdin) atomic orbitals, in second variation, and positive where parallel to the atom's spin.", "The dipolar part is summed over the spin density of the run without spin–orbit coupling. It leaves out each atom's field on itself, taking an atom to be all the points that lie nearest to it.", "In its projected form, r²SCAN sees the spin density only along the direction that is being tested, so a tilt of the spins away from that direction has no exchange field.", "The finest k-mesh has 7,776 points. The directions' energies are summed on it by tetrahedra, which have no smearing but converge more slowly with the k-mesh. The density, the spin and orbital moments and the elements' shares have a Gaussian smearing of 0.1 eV. The PAW data and the cutoff, of 627 eV, are the defaults of the DFT code."]}, "run_times": {"this_property": ["r²SCAN single point (12 atoms, 288 k-points, spin-polarised): 21 s on 8 vCPUs (Intel Xeon).", "NumPy and SciPy, dipolar sum over the spin density: 3 s on 8 vCPUs (Intel Xeon).", "r²SCAN single point with force-theorem magnetic anisotropy, continued from the converged state, 2 runs (12 atoms, 288 k-points, spin-polarised): 5.8 min (2,304-point k-mesh for the non-self-consistent bands) and 17 min (7,776-point k-mesh for the non-self-consistent bands) on 8 vCPUs (Intel Xeon).", "Together these used 3.0 vCPU-hours."]}}